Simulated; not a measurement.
{"formula": "Sn4SbTe2Se", "space_group": "P2/m", "property": "Bader charges", "method": {"name": "r²SCAN+rVV10, with Bader's analysis of the density", "program": "our DFT code", "known_error": "In our tests on over 100 crystals, our DFT code's and VASP's mean charges of an element differed by 0.01 e in the median, and by about 0.3 e at most, in perchlorates, where our DFT code's match a calculation with all the electrons."}, "notes": ["Sites are numbered by element in the order of the structure's list, and are given only where an element's atoms differ by 0.05 e or more.", "A Bader charge is not an oxidation state: in a salt it's usually smaller, and in an alloy it also counts how the atoms share the space.", "Our own script averages the atoms' charges, and gives any maximum of the density on a bond between two like atoms of a non-metal or metalloid to those atoms.", "Electrons between the atoms, as in an electride, count as an atom's unless the density has a maximum there.", "The values leave out spin–orbit coupling."], "values": {"mean_charges_e": {"Sn": 0.66, "Sb": -0.51, "Te": -0.63, "Se": -0.88}, "charges_of_unlike_sites_e": {"Sn1": 0.71, "Sn2": 0.62, "Te1": -0.68, "Te2": -0.58}, "mean_basin_volumes_Å3": {"Sn": 25.0, "Sb": 32.7, "Te": 36.0, "Se": 30.2}}, "structure": {"cell": {"a": 7.539, "b": 4.352, "c": 7.591, "beta": 109.46}, "sites": [["Sn", "2m", 0.2577, 0, 0.7645], ["Sn", "2n", 0.2461, 0.5, 0.2363], ["Sb", "1a", 0, 0, 0], ["Te", "1f", 0, 0.5, 0.5], ["Te", "1g", 0.5, 0, 0.5], ["Se", "1e", 0.5, 0.5, 0]], "relaxed_in": "r²SCAN+rVV10", "starting_structure": "a calculated one from the Alexandria database"}, "ground_state": {"method": "r²SCAN+rVV10", "program": "our DFT code", "energy_above_hull_meV_per_atom": 40, "magnetic_order": "none"}, "run_times": {"this_property": ["Our DFT code, r²SCAN+rVV10 single point with Bader charges (8 atoms, 384 k-points): 20 s on 16 vCPUs (AMD EPYC)."]}}